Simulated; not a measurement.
{"property": "migration barrier of a dopant or an impurity", "host": "InP", "host_structure": "zinc-blende", "guest": "Cl", "defect": "interstitial Cl", "charge": 1, "unpaired_electrons": 0, "choice_of_charge": "A rough first look in r²SCAN tried the charges +1 and −1. This one was taken as the lowest of those over part of the gap. It needn't be the stable one at a given Fermi level.", "definition": "The highest point of the lowest path that was found on which the guest can travel without end in at least one direction, counted from the defect's lowest form (a form is a relaxed local minimum), at a fixed charge and spin. As for diffusion in equilibrium, the path needn't pass through that form, though a guest that starts there has to get out of it first. The guest may take a host atom's site while that atom stays beside it (within 3.3 Å for the lowest form, unless the path has a lower one, and about 4.7 Å on the way, or 0.3 Å more in the larger cell). It leaves out the energy to form the defect, and any trapping at others.", "method": "Plane-wave PAW DFT in our DFT code, on the host's r²SCAN lattice, with the supercell fixed and all atoms free. Forms were relaxed from many starts and joined by climbing-image elastic bands, in r²SCAN at 420 eV, in 64 sites with 2×2×2 k-points. The search then went on from its low forms and hops in 216 sites with one mean-value k-point. In all it took 62 relaxations and 33 bands in r²SCAN. r²SCAN's barrier is from single points on the deciding structures, at 520 eV with 2×2×2 k-points. HSE06's adds to each of those the change from r²SCAN to HSE06 in the 64-site cell, where both relaxed the forms and the bands. HSE06 had no search of its own. The barrier has no spin polarisation. Single points at 420 eV, with the searches' k-points, then tested the lowest form and the highest saddle against r²SCAN's triplet and, if that lay under 2.5 eV above, against a start with opposite spins. Warnings about magnetism can come from those. A charged cell has a uniform background, and no correction, which would nearly cancel in a barrier. There is no zero-point, thermal, spin–orbit or added dispersion term.", "known_errors": "Against measured barriers of interstitials, r²SCAN missed 13 in covalent semiconductors, mostly silicon, by 0.11 eV on average (at worst 0.75 too low); 5 of H, Li and He in TiO₂, SnO₂ and In₂O₃ by 0.42 eV on average (at worst 1.15 too low); and 10 loosely measured ones, most in nitrides, by 0.43 eV on average (at worst 1.15 too low). HSE06 did about as well. None was of a halogen or in HfO₂, ZrO₂ or Al₂O₃, and a measured barrier can include trapping or be along a harder direction. The search can miss a lower form or path. A second one, with other random starts and twice the effort, moved 3 of 97 barriers by over 0.1 eV. VASP, on the same structures, came within 0.02 eV of 18 r²SCAN barriers of closed-shell defects in hosts with a gap, on average, and 0.11 at worst.", "migration_barrier_eV": {"r2SCAN": 1.12, "HSE06": 1.27}, "r2SCAN_barrier_is_for_travel": "in all three dimensions", "directions": {"about": "These are r²SCAN's as relaxed, and those by extent count from form A. Directions and planes are in the conventional cell, and stand for their equivalents, which together may span more dimensions than one path does. All but the lowest had a lighter search, and so are upper bounds.", "r2SCAN_barriers_by_extent_of_travel_eV": {"in all three dimensions": 1.12}}, "path": {"about": "Structures and energies here are r²SCAN's as relaxed, before the final single points, and energies count from form A. A letter stands for all of a form's copies by symmetry, and a hop may be taken either way. Up to five of the lowest forms are listed, with those on the path. Other atoms than those named may lie well off their sites.", "forms": {"A": {"r2SCAN_energy_eV": 0.0, "is": "Cl between the sites. Nearest to the guest are 1 P at 2.12 Å and 1 In at 2.54 Å."}, "B": {"r2SCAN_energy_eV": 0.17, "is": "Cl between the sites, with a displaced P atom 2.9 Å from it. Nearest to the guest are 1 In at 2.50 Å, 2 In at 2.86 Å and 1 P at 2.89 Å."}, "C": {"r2SCAN_energy_eV": 1.67, "is": "Cl between the sites. Nearest to the guest are 4 In at 2.61 to 2.63 Å and 6 P at 3.08 Å."}}, "hops": [{"hop": 1, "between": ["A", "A"], "largest_moves": "In by 1.4 Å and Cl by 1.3 Å", "r2SCAN_energies_along_it_eV": [-0.04, 0.45, 1.12, 0.72, 0.18, 0.0], "is_the_highest": true}, {"hop": 2, "between": ["A", "A"], "largest_moves": "Cl by 2.0 Å and P by 1.4 Å", "r2SCAN_energies_along_it_eV": [-0.04, 0.03, 0.08, 0.35, 0.97, 0.33, 0.03, -0.05]}], "a_sequence_of_hops_that_repeats": [1, 2], "at_the_highest_saddle": "Nearest to the guest are 2 P at 2.44 to 2.45 Å and 1 In at 2.45 Å."}, "r2SCAN_as_relaxed_by_sites_in_the_supercell_eV": {"64": 1.1, "216": 1.12, "64, for the larger cell's form and saddle": 1.1}, "structures": {"about": "The cells are the host's r²SCAN ones. The atoms are those within 4.5 Å of the guest, in Å from it, as r²SCAN relaxed them. The saddle needn't lie beside the lowest form.", "space_group": "F-43m (216)", "conventional_cell_ang": [[5.907, 0.0, 0.0], [0.0, 5.907, 0.0], [0.0, 0.0, 5.907]], "supercell_ang": [[0.0, -17.722, 0.0], [-17.722, 0.0, 0.0], [0.0, 0.0, -17.722]], "lowest_form": ["Cl 0.00 0.00 0.00", "P 1.49 -1.46 0.39", "In -0.95 1.00 -2.13", "P -2.11 2.16 -0.18", "In -0.44 -2.73 1.60", "In 2.76 0.49 1.59", "P -1.90 -1.00 2.82", "P 1.04 1.95 2.82", "In -3.40 0.49 1.33", "In -0.45 3.44 1.33", "P -2.03 -0.99 -3.18", "P 1.04 2.08 -3.18", "In 2.58 -2.54 -1.67", "In -0.43 0.48 4.31", "P -1.91 -3.93 -0.10", "P 3.98 1.95 -0.10", "In -3.41 -2.44 -1.55"], "highest_saddle": ["Cl 0.00 0.00 0.00", "P 0.18 -1.72 1.72", "P 0.18 1.73 -1.73", "In -2.45 0.01 -0.01", "In 1.55 -0.03 3.05", "In 1.55 -3.05 0.03", "In 1.55 3.06 -0.05", "In 1.55 0.05 -3.06", "P 2.91 1.48 1.47", "P 2.91 -1.47 -1.48", "P -3.19 1.64 1.62", "P -3.19 -1.62 -1.64", "In 4.40 0.01 -0.01", "In -1.41 2.98 2.97", "In -1.41 -2.97 -2.98"]}, "warnings_in_any_run_including_those_set_aside": {"cutoff_below_recommended": "The cutoff of 420 eV is below the recommended 500 eV.", "neb_end_point": "The last end point has a residual force of 0.0615 eV/Å, so the barrier from this end point is underestimated.", "lost_moment": "An atom or the cell lost its initial magnetic moment."}, "run_times": ["a first look at one charge, with several r²SCAN relaxations side by side, in our DFT code (65 atoms): 728 s on 16 vCPUs (AMD EPYC).", "a stretch of the search, which is many r²SCAN relaxations and elastic bands, in our DFT code, 2 runs (65 atoms): 2,476 to 6,268 s each on 16 vCPUs (AMD EPYC).", "r²SCAN single point, in our DFT code, 2 runs (65 atoms): 56 to 74 s each on 16 vCPUs (AMD EPYC).", "a stretch of the search, which is many r²SCAN relaxations and elastic bands, in our DFT code (217 atoms): 2,334 s on 32 vCPUs (AMD EPYC).", "r²SCAN single point, at the higher cutoff and on the finer mesh, in our DFT code, 4 runs (217 atoms): 367 to 472 s each on 16 vCPUs (AMD EPYC).", "relaxations in r²SCAN and then in HSE06, in our DFT code, 2 runs (65 atoms): 263 to 264 s each on 16 vCPUs (AMD EPYC).", "elastic bands in r²SCAN and then in HSE06, with their ends' relaxations, in our DFT code, 2 runs (65 atoms): 878 to 1,206 s each on 16 vCPUs (AMD EPYC).", "HSE06 single point, in our DFT code (65 atoms): 225 s on 16 vCPUs (AMD EPYC).", "r²SCAN single points that test a closed shell against spin-polarised states, in our DFT code (217 atoms): 452 s on 32 vCPUs (AMD EPYC).", "r²SCAN and HSE06 single points that test a closed shell against spin-polarised states, in our DFT code, 2 runs (65 atoms): 1,323 to 1,553 s each on 16 vCPUs (AMD EPYC)."]}